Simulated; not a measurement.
{"formula": "Ba2Bi2CuMgF14", "space_group": "C2/c", "property": "magnetic ground state among collinear orders", "method": {"name": "r²SCAN", "program": "dft", "known_error": "On insulators without a U in our tests, it told rightly whether a magnet has a net moment or is an antiferromagnet in 124 of 135, missed measured ordered moments by 0.4 μB on average, and gave an order to 9 of 22 that really have none. Its competing phases and elements may have used any of our builds. Put on one zero, their energies agreed within 0.13 meV per atom in nine of ten, but about one magnetic run in fifty ended in another state."}, "notes": ["The moments are spins alone, and a site's is that within a sphere whose radius is about 0.4 of its atom's shortest bond.", "A label such as F2 counts that element's sites, in the structure's order.", "The values with spin–orbit coupling rest on a further run, with no atom moved and the spins started along c. All the others leave it out."], "caution": "Some of these results are doubtful; see the notes after them.", "structure": {"cell": {"a": 14.397, "b": 5.146, "c": 16.372, "beta": 91.06}, "sites": [["Ba", "8f", 0.1806, 0.4123, 0.3692], ["Bi", "8f", 0.1085, 0.4526, 0.121], ["Cu", "4a", 0, 0, 0], ["Mg", "4e", 0, 0.9417, 0.25], ["F", "8f", 0.0165, 0.3331, 0.8278], ["F", "8f", 0.028, 0.1371, 0.3948], ["F", "8f", 0.0721, 0.3095, 0.9831], ["F", "8f", 0.1022, 0.1729, 0.2372], ["F", "8f", 0.1432, 0.1842, 0.5555], ["F", "8f", 0.1766, 0.3272, 0.7206], ["F", "8f", 0.2414, 0.1129, 0.8998]], "relaxed_in": "r²SCAN", "starting_structure": "a calculated one from the Materials Project"}, "values": {"magnetic_order": "ferromagnetic", "kind_of_order_is_decided_in_this_method": false, "net_moment_μB_per_formula_unit": 1.0, "magnetisation_T": 0.038, "site_moments_μB": {"Cu": 0.77, "F2": 0.06, "F3": 0.06}, "with_spin_orbit": {"sizes_of_spin_moments_μB": {"Cu": 0.77}, "net_spin_moment_μB_per_formula_unit": 1.0}, "without_it_on_the_same_k_points": {"sizes_of_spin_moments_μB": {"Cu": 0.77}, "net_spin_moment_μB_per_formula_unit": 1.0}}, "ground_state": {"method": "r²SCAN", "program": "dft", "energy_above_hull_meV_per_atom": 65}, "notes_on_the_results": {"notes": ["The lowest orders that were compared lie within 1 meV per magnetic atom of each other, so in this method the crystal would order only below about 10 K, if at all, unless other pairs of spins couple more strongly.", "The magnetic order is undecided, since the lowest states are too close to rank with confidence. One of them has opposed spins and no net moment, and the values are for another.", "This is the lowest state found from 11 collinear starts. With the full k-points, and relaxed only where that promised a gain, the best other state, in which the share of Cu–Cu pairs that are opposed is none at 5.15 Å, none at 7.64 Å and all at 8.19 Å, lies within 0.1 meV per Cu of it.", "Without a U, the gap in r²SCAN of a compound with moments on an open d shell can be several times too narrow."]}}